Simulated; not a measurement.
{"formula": "FeNi4Al", "space_group": "C2/m", "property": "altermagnetism and spin splitting", "method": {"name": "r²SCAN", "program": "dft", "known_error": "Its classing of a given order agreed with a second analysis for all 137 antiferromagnets in our tests, so it is as sure as the calculated order and structure."}, "notes": ["The remaining notes are on the crystal's structure and ground state.", "r²SCAN puts the magnetic metals Cr, Fe and Co too low in energy beside many of their compounds, so one that has been made can seem unstable, most of all where that element is among its competing phases.", "r²SCAN can give a metal moments that are too large, or that the real one lacks, and can choose the wrong order."], "values": {"is_altermagnet": false, "largest_spin_moment_within_a_sphere_μB": 3.06}, "structure": {"cell": {"a": 8.405, "b": 2.611, "c": 6.621, "beta": 113.08}, "sites": [["Fe", "2a", 0, 0, 0], ["Ni", "4i", 0.3333, 0, 0.1657], ["Ni", "4i", 0.3362, 0, 0.6696], ["Al", "2c", 0, 0, 0.5]], "relaxed_in": "r²SCAN", "starting_structure": "a calculated one from the Alexandria database"}, "ground_state": {"method": "r²SCAN", "program": "dft", "energy_above_hull_meV_per_atom": 86, "magnetic_order": "antiferromagnetic"}, "notes_on_the_results": {"notes": ["In the calculated order, spins are parallel out to 5.75 Å, and opposed in all of the Fe–Fe pairs at 6.43 Å and in all at 6.62 Å. The real crystal's pattern can be another.", "It isn't an altermagnet, since a translation takes one spin's atoms to the other's, which makes the two spins' bands the same at every k-point. None of the orders that were searched is one."]}}